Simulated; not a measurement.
{"material": "amorphous Ta₆₄Al₁₉Hf₁₇ oxide", "nominal_atomic_percent": {"Al": 5.89, "Hf": 5.27, "O": 68.99, "Ta": 19.84}, "how_its_cells_were_made": "The learned potential PET-MAD-S 1.6 cooled 6 melts of about 101 atoms (starting temperature 3900 to 4400 K) at 85 to 96 K/ps, with its pressure corrected to DFT's, to 45% of their starting temperature, and then to 300 K in a few ps. VASP, in r²SCAN+rVV10 without spin, then relaxed each glass's atoms and volume at 0 K. Springs kept the hot anions from pairing. So fast a quench leaves more disorder than a real glass has, and the composition may really crystallise or unmix.", "cell": "Number 2 of 6. One cell's values scatter about the glass's.", "atoms_in_the_cell": {"Al": 6, "Hf": 5, "O": 69, "Ta": 20}, "structure": {"method": "A learned potential's quench, last relaxed in r²SCAN+rVV10 by our DFT code.", "cubic_cell_side_angstrom": 11.033, "positions_angstrom": {"Al": [[9.14, 9.57, 8.86], [10.24, 1.64, 8.05], [3.66, 7.83, 2.26], [9.48, 4.18, 8.83], [6.33, 5.04, 8.28], [8.74, 0.24, 6.22]], "Hf": [[8.58, 5.7, 6.11], [5.43, 6.29, 4.91], [5.06, 2.54, 10.74], [2.03, 2.08, 3.68], [5.25, 9.41, 4.14]], "O": [[9.89, 5.06, 10.27], [2.44, 3.6, 6.97], [4.04, 5.97, 9.59], [4.95, 0.39, 3.44], [2.21, 8.24, 1.2], [3.64, 6.76, 5.66], [7.06, 10.92, 6.51], [6.0, 8.23, 5.72], [8.37, 1.34, 4.38], [1.1, 5.71, 5.14], [9.13, 2.49, 9.25], [9.79, 0.56, 10.81], [0.27, 10.07, 1.14], [5.5, 1.97, 6.76], [6.28, 6.7, 9.03], [10.68, 8.75, 8.82], [4.23, 4.12, 0.66], [6.11, 5.24, 1.75], [8.08, 4.68, 7.91], [5.5, 1.56, 1.49], [4.74, 4.39, 7.74], [2.0, 4.75, 10.62], [7.06, 10.18, 3.69], [11.03, 1.5, 3.1], [9.77, 1.72, 6.29], [1.9, 10.12, 10.0], [3.94, 0.73, 10.87], [6.56, 6.08, 6.68], [9.3, 0.04, 7.99], [2.59, 3.55, 2.59], [8.02, 0.85, 1.61], [3.7, 0.49, 8.17], [9.77, 4.23, 5.52], [3.13, 8.77, 3.83], [6.13, 4.31, 9.98], [1.44, 8.13, 6.47], [1.47, 1.53, 0.08], [9.68, 10.16, 5.21], [7.97, 3.55, 0.84], [10.46, 7.54, 0.31], [4.58, 9.41, 1.77], [0.87, 1.18, 8.41], [7.39, 5.42, 4.35], [2.4, 0.56, 2.38], [4.0, 6.56, 0.98], [0.39, 8.18, 3.92], [8.8, 5.91, 1.75], [10.33, 6.11, 7.26], [4.82, 4.35, 4.91], [1.63, 5.6, 7.88], [0.76, 2.92, 5.06], [9.37, 3.72, 3.04], [6.69, 2.91, 3.36], [6.88, 7.19, 0.39], [10.82, 3.54, 7.9], [5.51, 9.47, 8.28], [2.67, 6.37, 3.01], [0.66, 5.16, 1.67], [3.39, 2.77, 9.45], [8.19, 8.48, 7.78], [5.24, 7.48, 3.33], [1.68, 7.46, 9.56], [8.84, 8.76, 2.37], [8.95, 7.42, 5.15], [8.49, 9.17, 10.45], [6.75, 1.58, 10.13], [10.27, 2.72, 0.82], [3.33, 1.94, 5.08], [4.39, 10.34, 5.74]], "Ta": [[9.9, 2.52, 4.44], [2.64, 5.06, 1.43], [4.21, 3.2, 6.2], [7.46, 4.46, 2.68], [5.52, 5.91, 10.99], [4.09, 0.17, 1.67], [2.96, 4.64, 8.97], [10.06, 4.61, 1.03], [0.65, 7.39, 7.97], [2.35, 0.82, 9.43], [8.65, 7.87, 0.74], [0.7, 4.43, 6.43], [8.38, 1.9, 10.97], [1.03, 8.65, 10.96], [9.69, 8.71, 4.1], [0.1, 0.89, 1.1], [2.12, 7.38, 4.71], [6.44, 8.02, 7.63], [5.27, 0.04, 7.12], [6.88, 0.97, 3.06]]}}, "density": {"method": "The volume that VASP's r²SCAN+rVV10 gave after the learned potential's quench.", "known_error": "It was 4% from the measured density (root mean square) in 45 oxide glasses and dense films.", "g_per_cm3": 7.14}, "thermal_conductivity": {"method": "Calculated by the harmonic theory of Allen and Feldman, in r²SCAN+rVV10 without spin, by our plane-wave PAW DFT code. That relaxed the cell's atoms again at its volume, to 0.003 eV/Å, and found its force constants by perturbation theory, at 500 eV and Γ. They were interpolated to 4×4×4 wavevectors, with the long-ranged forces of the Born charges. A mode's diffusivity sums its couplings to the others by the heat flux, and we gave that sum's delta function a Gaussian's standard deviation of 1.2 meV, which is four spacings of the lower half of the modes. The modes have Bose–Einstein statistics, and the structure is frozen at every temperature. Anharmonicity, the long free paths of sound waves, any electrons' heat and a film's interfaces are left out.", "known_error": "It usually reads low, and it failed its check on films. For about 55 bulk oxide glasses at room temperature, it gave a median 0.8 of the measured value, and 0.65 to 1.1 for eight in ten. About a quarter of those were measured as diffusivities, which we multiplied by our own heat capacities. For 19 oxide and nitride films the median was 0.8 too, but that range was 0.5 to 1.6, and it predicted the changes between one laboratory's films no better than assuming none. In–Zn and In–Ga–Zn oxides read 0.45 to 0.75, and no oxide of Hf or Zr could be checked. Other temperatures are nearly unchecked, and the cold values can be much lower still, as Si₃N₄'s was at 100 K.", "at_300_k_w_per_m_k": 0.716, "along_x_y_and_z_at_300_k_w_per_m_k": [0.739, 0.679, 0.731], "by_temperature_w_per_m_k": {"100 K": 0.356, "150 K": 0.489, "200 K": 0.587, "250 K": 0.661, "300 K": 0.716, "400 K": 0.791, "500 K": 0.835, "600 K": 0.863}}, "dielectric_response": {"method": "Perturbation theory in r²SCAN+rVV10 by our DFT code, on a shifted 2×2×2 mesh, with the ions' part from the harmonic modes at Γ. One soft mode can dominate that part in a cell.", "known_error": "These weren't themselves checked against measurements. In 356 oxide cells both constants were a median 2% above those of a method in VASP, whose static constant erred by about 25% against measured oxides. That one was 1.6 to 1.8 times too high for five of nine films with much La or Zr, and only 0.4 to 0.6 of the four highest measured constants, those of Nb₂O₅, SrTa₂O₆, LaLuO₃ and a bismuth borate.", "electronic_dielectric_constant": 3.95, "static_dielectric_constant": 15.3, "mean_born_charges_e": {"Al": 3.34, "Hf": 5.01, "O": -2.34, "Ta": 5.8}}, "run_times": ["r²SCAN+rVV10 relaxation, perturbation theory with a field and Allen–Feldman sums in our DFT code (100 atoms): 539 s on 16 vCPUs (AMD EPYC)."]}